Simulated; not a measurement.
{"formula": "SrSnGeO5", "space_group": "C2/c", "property": "Seebeck coefficient against doping and temperature", "of": {"carriers": "holes"}, "method": {"name": "Boltzmann equation at a constant relaxation time, on r²SCAN's bands with spin–orbit coupling", "program": "The DFT code and BoltzTraP2 26.3.1", "known_error": "In our only tests with gaps over 1 eV in r²SCAN, on three oxides and TiCoSb, whose gaps reach 2.2 eV, it fell short of all 14 measured coefficients, typically by a third."}, "notes": ["BoltzTraP2 interpolated the bands from 232 k-points that symmetry leaves distinct, and misses further points near the edges by about 1 meV.", "Each mass is that of one parabolic band with as many holes and the same conductivity or Seebeck coefficient.", "The values without an axis are for grains of all orientations side by side. In so low a symmetry the axes are the conductivity's principal ones, which are found anew at each doping and temperature.", "While one sign of carrier conducts, the coefficient depends on how the relaxation time changes with energy, and not on its length. The second set of values has scattering in proportion to the density of states, which in doped crystals missed measurements by more, nearly always falling short, and sometimes had the wrong sign.", "The highest power factor is sought among the dopings of 10¹⁷ to 10²¹ per cm³ that give the coefficient the carriers' own sign, and leave the Fermi level within 0.5 eV of the gap.", "Doping only moves the Fermi level in the static crystal's bands, which is crude at 10²¹ per cm³. Phonon drag and polarons are left out, and whether the crystal can be so doped or so heated isn't calculated.", "The remaining notes are on the crystal's structure and ground state.", "The gap in r²SCAN is typically 20 to 30% too narrow, by our tests."], "structure": {"cell": {"a": 6.917, "b": 9.322, "c": 7.32, "beta": 113.36}, "sites": [["Sr", "4e", 0, 0.3351, 0.25], ["Sn", "4a", 0, 0, 0], ["Ge", "4e", 0, 0.6856, 0.25], ["O", "4e", 0, 0.0766, 0.25], ["O", "8f", 0.1045, 0.2074, 0.6125], ["O", "8f", 0.1844, 0.4318, 0.9203]], "relaxed_in": "r²SCAN", "starting_structure": "a calculated one from the Alexandria database"}, "values": {"net_doping_per_cm3": [1e+18, 1e+19, 1e+20, 1e+21], "seebeck_coefficient_microvolt_per_K": {"300 K": [727, 528, 330, 134], "600 K": [771, 573, 374, 172], "900 K": [792, 594, 395, 193]}, "seebeck_coefficient_with_scattering_by_density_of_states_microvolt_per_K": {"300 K": [714, 516, 318, 128], "600 K": [765, 567, 368, 168], "900 K": [786, 588, 389, 187]}, "seebeck_coefficient_by_axis_microvolt_per_K": {"best conducting": {"300 K": [720, 521, 323, 126], "600 K": [764, 565, 366, 165], "900 K": [785, 586, 388, 186]}, "second": {"300 K": [747, 548, 350, 151], "600 K": [789, 590, 391, 189], "900 K": [808, 610, 411, 209]}, "third": {"300 K": [753, 555, 356, 157], "600 K": [788, 590, 390, 186], "900 K": [804, 606, 407, 204]}}, "conductivity_over_relaxation_time_1e18_per_ohm_m_s": {"300 K": [0.0083, 0.083, 0.83, 7.8], "600 K": [0.0069, 0.069, 0.69, 6.4], "900 K": [0.0056, 0.056, 0.56, 5.2]}, "conductivity_over_relaxation_time_by_axis_1e18_per_ohm_m_s": {"best conducting": {"300 K": [0.018, 0.18, 1.8, 17], "600 K": [0.014, 0.14, 1.4, 13], "900 K": [0.011, 0.11, 1.1, 10]}, "second": {"300 K": [0.0053, 0.053, 0.53, 5.5], "600 K": [0.0051, 0.051, 0.51, 5.0], "900 K": [0.0045, 0.045, 0.45, 4.3]}, "third": {"300 K": [0.0012, 0.012, 0.12, 1.3], "600 K": [0.0012, 0.012, 0.12, 1.2], "900 K": [0.001, 0.01, 0.1, 0.97]}}, "fermi_level_below_the_valence_band_top_eV": {"300 K": [-0.17, -0.11, -0.04, 0.03], "600 K": [-0.37, -0.25, -0.13, 0.0], "900 K": [-0.6, -0.42, -0.24, -0.04]}, "conductivity_mass_in_electron_masses": {"300 K": [3.4, 3.4, 3.4, 3.6], "600 K": [4.1, 4.1, 4.1, 4.4], "900 K": [5.0, 5.0, 5.1, 5.5]}, "seebeck_mass_in_electron_masses": {"300 K": [6.1, 6.1, 6.0, 5.2], "600 K": [4.3, 4.3, 4.2, 3.8], "900 K": [3.4, 3.4, 3.3, 3.0]}, "highest_power_factor_over_relaxation_time_1e10_W_per_m_K2_s": {"300 K": 15, "600 K": 19, "900 K": 19}, "doping_at_that_power_factor_per_cm3": {"300 K": 6e+20, "600 K": 8e+20, "900 K": 1e+21}, "seebeck_coefficient_at_that_power_factor_microvolt_per_K": {"300 K": 176, "600 K": 190, "900 K": 197}, "gap_of_these_bands_eV": 3.28}, "ground_state": {"method": "r²SCAN", "program": "dft", "energy_above_hull_meV_per_atom": 0, "magnetic_order": "none"}, "notes_on_the_results": {"notes": ["The bands have a gap of 3.28 eV, against a gap of 3.28 eV without spin–orbit coupling.", "Within 0.3 eV of their top, the valence bands have maxima at the zone-boundary point k = (0.5, 0.5, 0) (one valley) and at the zone-boundary point k = (0.5, 0.5, −0.5) (one valley, 0.25 eV lower). Here k is in the reciprocal axes of the conventional cell. Valleys with a barrier of under 15 meV between them count as one."]}, "run_times": {"this_property": ["r²SCAN+SOC single point with band energies, 3 runs (16 atoms, 45 k-points): from 21 s (bands at 41 k-points) to 58 s (bands at 177 k-points) on 16 vCPUs (AMD EPYC), summing to 1.7 min.", "BoltzTraP2, band interpolation and Boltzmann transport (16 atoms, 12 bands, 232 irreducible k-points): 7 s on 4 vCPUs (AMD EPYC).", "BoltzTraP2, band interpolation and search for valleys (16 atoms, 12 bands, 232 irreducible k-points): 4 s on 4 vCPUs (AMD EPYC).", "Together these used 28 vCPU-minutes."]}}